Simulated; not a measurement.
{"formula": "Li2PaTiSe4", "space_group": "P2/m", "property": "magnetic ground state among collinear orders", "method": {"name": "r²SCAN", "program": "dft", "known_error": "On compounds of Ce, Yb and the actinides in our tests, it told rightly whether a magnet has a net moment or is an antiferromagnet in 29 of 41, and gave moments to 30 of 43 that have no magnetic order. Its competing phases and elements may have used any of our builds. Put on one zero, their energies agreed within 0.13 meV per atom in nine of ten, but about one magnetic run in fifty ended in another state."}, "notes": ["The moments are spins alone, and a site's is that within a sphere whose radius is about 0.4 of its atom's shortest bond.", "A label such as Se2 counts that element's sites, in the structure's order.", "The values with spin–orbit coupling rest on a further run, with no atom moved and the spins started along c. All the others leave it out.", "Few compounds of Pa have been made, so a missing competing phase is likelier than usual.", "A partly filled 5f shell has several states in r²SCAN, and a calculation can end in one that is up to 0.1 eV per atom above the lowest, with another gap and another ranking of the magnetic orders.", "The moments on protactinium are the spins alone, without the orbital moment, which opposes the spin and is usually as large or larger. The real moments on protactinium, and their order, may be quite different, or they may vanish.", "r²SCAN puts the filled 5f levels of protactinium too high and the empty ones too low, which can close a gap.", "r²SCAN can give a metal moments that are too large, or that the real one lacks, and can choose the wrong order."], "caution": "Some of these results are doubtful; see the notes after them.", "structure": {"cell": {"a": 6.675, "b": 3.899, "c": 6.963, "beta": 108.41}, "sites": [["Li", "1a", 0, 0, 0], ["Li", "1e", 0.5, 0.5, 0], ["Pa", "1f", 0, 0.5, 0.5], ["Ti", "1g", 0.5, 0, 0.5], ["Se", "2m", 0.2648, 0, 0.7583], ["Se", "2n", 0.2682, 0.5, 0.2581]], "relaxed_in": "r²SCAN", "starting_structure": "a calculated one from the Alexandria database"}, "values": {"magnetic_order": "antiferromagnetic", "kind_of_order_is_decided_in_this_method": true, "net_moment_μB_per_formula_unit": 0.0, "site_moments_μB": {"Pa": [0.98, -0.98], "Ti": [1.32, -1.32], "Se2": [0.03, -0.03]}, "with_spin_orbit": {"sizes_of_spin_moments_μB": {"Pa": 0.91, "Ti": 1.33}}, "without_it_on_the_same_k_points": {"sizes_of_spin_moments_μB": {"Pa": 0.98, "Ti": 1.32}}, "list_of_orders": [{"order": "the ground state's order (spins opposed in none of the Pa–Ti pairs at 3.87 Å and all of the Pa–Pa pairs at 6.96 Å)", "energy_meV_per_magnetic_atom": -4.5}, {"order": "parallel spins", "energy_meV_per_magnetic_atom": 0}, {"order": "spins opposed in half of the Pa–Ti pairs at 3.87 Å and none of the Pa–Pa pairs at 6.96 Å (0.8 μB on Pa)", "energy_meV_per_magnetic_atom": 32}, {"order": "spins opposed in all of the Pa–Ti pairs at 3.87 Å and all of the Pa–Pa pairs at 6.96 Å (0.5 μB on Pa)", "energy_meV_per_magnetic_atom": 56}]}, "ground_state": {"method": "r²SCAN", "program": "dft", "energy_above_hull_meV_per_atom": 0}, "notes_on_the_results": {"notes": ["By their coarse meshes of k-points, the list's energies can be several meV off.", "Spins are parallel out to 6.73 Å, and opposed in all of the Pa–Pa pairs at 6.96 Å and in all of the Ti–Ti pairs at 6.96 Å. The spins form alternating (001) layers, 6.6 Å apart.", "This is the lowest state found from 12 collinear starts. The list's distances and energies, per Pa or Ti atom, are from rougher runs with fewer k-points, on the structure relaxed from parallel spins. With the full k-points, and relaxed only where that promised a gain, this state lies 4.3 meV per Pa or Ti atom below parallel spins. Relaxing this order promised next to no gain, so its structure is the one to which the parallel start relaxed. The list leaves out further states, from +33 up.", "The ground state's bands, in r²SCAN, touch or overlap only slightly, and that functional can close a real gap."]}}